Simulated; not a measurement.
{"formula": "Mg2Ag3Ga4", "space_group": "C2/m", "property": "plasma frequency and Fermi velocity", "method": {"name": "r²SCAN", "program": "The DFT code and BoltzTraP2 26.3.1", "known_error": "In our tests on 28 metals, its plasma frequencies missed the measured ones by 13% in the median and were mostly too high, most of all in the magnets Fe and FeSn, at 1.7 and 2.6 times the measured."}, "notes": ["BoltzTraP2 interpolated the bands from 8341 irreducible k-points. The sums over the Fermi surface are at 300 K, without spin–orbit coupling. The plasma frequency is Drude's, unscreened. All electrons are taken to have one mean free path λ, which isn't calculated. Correlations that make electrons heavier are left out."], "structure": {"cell": {"a": 9.368, "b": 4.11, "c": 8.706, "beta": 110.61}, "sites": [["Mg", "4i", 0.3301, 0, 0.7775], ["Ag", "2a", 0, 0, 0], ["Ag", "4i", 0.3347, 0, 0.443], ["Ga", "4i", 0.0059, 0, 0.3362], ["Ga", "4i", 0.339, 0, 0.1171]], "relaxed_in": "r²SCAN", "starting_structure": "a calculated one from the Alexandria database"}, "values": {"plasma_frequency_eV": 6.57, "rms_fermi_velocity_1e5_m_per_s": 10.4, "resistivity_times_mean_free_path_1e-16_ohm_m2": 12.6, "lowest_plasma_frequency_eV": 5.7, "highest_plasma_frequency_eV": 7.45, "resistivity_times_mean_free_path_along_best_axis_1e-16_ohm_m2": 10.4, "resistivity_times_mean_free_path_along_worst_axis_1e-16_ohm_m2": 16.2}, "ground_state": {"method": "r²SCAN", "program": "dft", "energy_above_hull_meV_per_atom": 68, "magnetic_order": "none"}, "notes_on_the_results": {"notes": ["The plasma frequency is 7.45 eV along b, 6.45 at 17° from [101] and 5.70 at 12° from [10−1], with a root mean square of 6.57. On their own k-mesh, these sums have 0.27 states per eV and atom at the Fermi level.", "The resistivity times λ is 10.4 × 10⁻¹⁶ Ω m² along b, 12.6 at 15° from the normal to the ab plane and 16.2 at 15° from a, with a harmonic mean of 12.6."]}, "run_times": {"this_property": ["r²SCAN single point with band energies, 15 runs (9 atoms, 288 k-points): from 8 s (bands at 148 k-points) to 30 s (bands at 1,391 k-points) on 16 vCPUs (AMD EPYC), summing to 5.3 min.", "BoltzTraP2, band interpolation and Boltzmann transport, 4 runs (9 atoms): from 14 s (7 bands, 1,009 irreducible k-points) to 63 s (7 bands, 2,886 irreducible k-points) on 4 vCPUs (AMD EPYC), summing to 1.9 min.", "BoltzTraP2, band interpolation and Boltzmann transport (9 atoms, 7 bands, 8,341 irreducible k-points): 3.4 min on 32 vCPUs (AMD EPYC).", "Together these used 3.4 vCPU-hours."]}}